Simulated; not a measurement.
{"formula": "Mg4Au3Sn", "space_group": "R-3m", "property": "optical response and colour of a metal", "method": {"name": "r²SCAN", "program": "dft", "known_error": "In our tests on 21 metals, its reflectance near 633 nm missed the measured one by 4 percentage points in the median, but by 19 to 28 in copper, TiN and AuAl₂, and in an earlier test by 38 in VN."}, "notes": ["The spectrum is that of independent particles, without local fields or spin–orbit coupling. The free electrons' damping isn't calculated, but taken as 0.1 eV. The transitions between bands are smeared by 0.1 eV, and their lifetimes, which would smooth peaks and dips, are left out.", "A reflectance is a flat surface's at normal incidence, and the colour is that of its mirror reflection in daylight. They and ε are means over polarisations. The film is free-standing and has that mean ε, and the sunlight is AM1.5G. The sphere is far smaller than the wavelength, and a value for a range is a mean over photon energy.", "r²SCAN puts the filled d bands of Au too high, so any transitions from them begin too low, in a true metal by some tenths of an eV.", "The lowest plasmon is taken as the first energy at which ε₁ rises through zero with an ε₂ under 2, or under 5 if that zero is sharp. The strongest peak of energy loss can lie far higher. Over 8 eV ε₁ often grazes zero, so the plasmon can be many eV wide, and another zero could have counted. Its energy hasn't been tested against measurement."], "structure": {"cell": {"a": 4.714, "c": 23.391}, "sites": [["Mg", "6c", 0, 0, 0.1178], ["Mg", "6c", 0, 0, 0.3697], ["Au", "3a", 0, 0, 0], ["Au", "6c", 0, 0, 0.2494], ["Sn", "3b", 0, 0, 0.5]], "relaxed_in": "r²SCAN", "starting_structure": "a calculated one from the Alexandria database"}, "values": {"unscreened_plasma_energy_of_free_electrons_eV": 7.71, "least_unscreened_plasma_energy_over_polarisations_eV": 7.55, "polarisation_of_plasmon_and_onset": "none, as they are those of the mean ε", "lowest_plasmon_eV": 11.29, "interband_onset_eV": null, "reflectance_percent": {"450 nm": 82, "550 nm": 87, "633 nm": 88, "650 nm": 88}, "permittivity_at_633_nm": {"ε1": -30, "ε2": 12}, "interband_ε2": {"0.5 eV": 65, "0.75 eV": 54, "1 eV": 71, "1.25 eV": 44, "1.5 eV": 31, "2 eV": 10, "3 eV": 4.3, "5 eV": 3.4}, "plasmonic_quality_−ε1/ε2_at_633_nm": 2.5, "colour_CIELAB": {"L*": 95, "a*": -1, "b*": 3, "C*": 4}, "sunlight_absorbed_by_an_opaque_piece_percent": 15, "daylight_through_a_10_nm_film_percent": 25, "width_of_hyperbolic_range_eV": 0.0, "absorption_of_a_small_sphere_in_water_um2_per_um3": {"400 to 700 nm": 10, "700 to 1350 nm": 1.5}, "mean_interband_ε2_from_800_to_2500_nm": 53}, "ground_state": {"method": "r²SCAN", "program": "dft", "energy_above_hull_meV_per_atom": 73, "magnetic_order": "none"}, "notes_on_the_results": {"notes": ["The free electrons' plasma energy is 7.71 eV (7.5 across c and 8.0 along c). With the transitions between bands, the lowest plasmon lies at 11.29 eV, where the mean ε₁ rises through zero and ε₂, with the free electrons' part, is 1.4.", "Up to 8 eV, the mean ε₂ of the transitions between bands has a local peak of 74 at 0.9 eV. It is already over 1 at 0.3 eV, the lowest energy that is looked at, so no onset is given. A clear window, in which it stays under 1 just above the plasmon, is looked for only where the plasmon lies under 5 eV.", "The absorption of a small sphere of it in water has no strong, clear peak between 0.5 and 5 eV, but rises to 135 μm² per μm³ by 5 eV. The sphere's plasmon needs ε₁ near −3.5 and a small ε₂."]}, "run_times": {"this_property": ["r²SCAN single point with independent-particle optics (8 atoms, 500 k-points, 101 bands, k·p interpolation between the k-points): 60 s on 4 vCPUs (AMD EPYC)."]}}